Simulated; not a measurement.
{"formula": "KAgZrTeSe2", "space_group": "P2_1/m", "property": "electric field gradients and quadrupole couplings", "method": {"name": "r²SCAN+rVV10", "program": "dft", "known_error": "In our tests on 74 crystals, 83 quadrupole couplings of various elements lay typically 10% from the measured ones, and within 25% four times in five, though small ones can be far off."}, "notes": ["The gradients are for atoms at rest. Vzz is the tensor's principal value of largest size. A coupling is the size of eQVzz/h, for the isotope's tabulated quadrupole moment Q (Stone, IAEA, INDC(NDS)-0833, 2021). A site's number counts its element's sites in the structure's order.", "Spin–orbit coupling is left out, which can move the gradients at and beside Te. In our tests it moved some heavy elements' by next to nothing, and Bi's in Bi₂Se₃ by over half.", "The remaining notes are on the crystal's structure and ground state.", "r²SCAN+rVV10 puts Cu's and Ag's filled d levels too high, so such a compound's gap is typically 0.6 to 1.1 eV too narrow, and can close."], "caution": "Some of these results are doubtful; see the notes after them.", "structure": {"cell": {"a": 8.471, "b": 4.028, "c": 9.95, "beta": 108.35}, "sites": [["K", "2e", 0.2164, 0.25, 0.2422], ["Ag", "2e", 0.0762, 0.25, 0.6003], ["Zr", "2e", 0.6818, 0.25, 0.1569], ["Te", "2e", 0.7183, 0.25, 0.4525], ["Se", "2e", 0.114, 0.25, 0.8719], ["Se", "2e", 0.5468, 0.25, 0.8668]], "relaxed_in": "r²SCAN+rVV10", "starting_structure": "a calculated one from the Open Quantum Materials Database"}, "values": {"sites": {"K": {"Vzz_1e21_V_per_m2": -0.43, "asymmetry": 0.12, "Vzz_axis": "at 38° to its shortest bond (to Se)", "isotope": "39K", "quadrupole_coupling_size_MHz": 0.622, "highest_NQR_line_MHz": 0.312}, "Ag": {"Vzz_1e21_V_per_m2": 0.84, "asymmetry": 0.12}, "Zr": {"Vzz_1e21_V_per_m2": -3.84, "asymmetry": 0.85, "isotope": "91Zr", "quadrupole_coupling_size_MHz": 16.3, "highest_NQR_line_MHz": 4.43}, "Te": {"Vzz_1e21_V_per_m2": 22.4, "asymmetry": 0.36}, "Se1": {"Vzz_1e21_V_per_m2": 9.77, "asymmetry": 0.6}, "Se2": {"Vzz_1e21_V_per_m2": -3.79, "asymmetry": 0.9}}}, "ground_state": {"method": "r²SCAN+rVV10", "program": "dft", "energy_above_hull_meV_per_atom": 0, "magnetic_order": "none"}, "notes_on_the_results": {"notes": ["At Ag, Zr, Te, Se1 and Se2, a coarser mesh of k-points may change the gradient by up to a quarter, or by 0.04 × 10²¹ V/m² where it is small.", "Where the asymmetry is near 1, Vzz's sign and axis say little."]}, "run_times": {"this_property": ["r²SCAN+rVV10 single point with electric field gradients, 2 runs (12 atoms): 39 s (270 k-points) and 52 s (600 k-points) on 16 vCPUs (Intel Xeon)."]}}